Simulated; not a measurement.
{"formula": "HfTaCo2", "space_group": "Cmcm", "property": "relaxed structure and formation energy", "method": {"name": "r²SCAN", "program": "dft", "known_error": "On magnetic metals in our tests, it missed measured formation enthalpies by 0.08 eV per atom and volumes by 2% on average. Its competing phases and elements may have used any of our builds. Put on one zero, their energies agreed within 0.13 meV per atom in nine of ten, but about one magnetic run in fifty ended in another state."}, "notes": ["A learned potential took the relaxation's first steps, and DFT finished it. No distortion of lower symmetry was looked for, except any that an order of spins or orbitals brings, so the crystal may be unstable against one.", "The values with spin–orbit coupling rest on a further run, with no atom moved and the spins started along c. All the others leave it out.", "The hull is built from a list of measured and predicted phases of these elements, in the same method. Most of those were relaxed by a learned potential and then loosely by DFT, which in a few left the potential's cell as it was.", "In our tests the cohesive energies of 22 transition metals missed by 0.4 eV per atom on average, and a compound carries its elements' errors in proportion.", "The states at the Fermi level are averaged over about 0.1 eV.", "The formation energy is relative to hcp Hf, bcc Ta and ferromagnetic fcc Co (lower in r²SCAN than its usual form).", "Our list of phases has no other structure of this formula, so none was compared.", "r²SCAN puts the magnetic metals Cr, Fe and Co too low in energy beside many of their compounds, so one that has been made can seem unstable, most of all where that element is among its competing phases. In our tests, the formation energies of CoSb, Co₂P, Zr₂Co, HfCo₂, FeGe, FeSi and Cr₃Si lay about 0.1 to 0.2 eV per atom above measured ones, but those of Pt's alloys with Cr or Fe (CrPt₃, FePt, FePt₃ and Fe₃Pt) lay about as far below.", "r²SCAN can give a metal moments that are too large, or that the real one lacks, and can choose the wrong order."], "caution": "Some of these results are doubtful; see the notes after them.", "structure": {"cell": {"a": 6.244, "b": 8.828, "c": 4.394}, "sites": [["Hf", "4c", 0, 0.1281, 0.25], ["Ta", "4c", 0, 0.6193, 0.25], ["Co", "8g", 0.2473, 0.374, 0.25]], "relaxed_in": "r²SCAN", "before_relaxation": {"source": "a calculated one from the Alexandria database", "space_group": "P2_1/m", "cell": {"a": 5.221, "b": 4.11, "c": 6.098, "beta": 110.81}, "sites": [["Hf", "2e", 0.1758, 0.25, 0.4021], ["Ta", "2e", 0.6388, 0.25, 0.8876], ["Co", "2e", 0.1219, 0.25, 0.8894], ["Co", "2e", 0.6382, 0.25, 0.2869]]}}, "values": {"formation_energy_eV_per_atom": -0.28, "energy_above_hull_meV_per_atom": 30, "cohesive_energy_eV_per_atom": 6.22, "band_gap_eV": 0.0, "states_at_fermi_level_per_eV_per_atom": 0.56, "unenhanced_sommerfeld_coefficient_mJ_per_K2_per_mol_of_atoms": 1.32, "density_g_per_cm3": 13.09, "volume_Å3_per_atom": 15.14, "magnetic_order": "ferromagnetic", "kind_of_order_is_decided_in_this_method": true, "net_moment_μB_per_formula_unit": 2.9, "formation_energy_with_spin_orbit_eV_per_atom": -0.288, "band_gap_with_spin_orbit_eV": 0.0, "states_at_fermi_level_with_spin_orbit_per_eV_per_atom": 0.56, "dimensions_of_bonding": 3, "is_polar": false, "nearest_neighbours_Å": {"Hf–Co": 2.66, "Ta–Co": 2.66}, "neighbours": {"Hf": "8 Co (2 at 2.66, 4 at 2.71 and 2 at 2.74 Å), 4 Ta (2 at 3.12 and 2 at 3.13 Å) and 2 Hf at 3.15 Å", "Ta": "8 Co (2 at 2.66, 4 at 2.69 and 2 at 2.75 Å), 2 Ta at 3.04 Å and 4 Hf (2 at 3.12 and 2 at 3.13 Å)", "Co": "4 Ta (1 at 2.66, 2 at 2.69 and 1 at 2.75 Å), 4 Hf (1 at 2.66, 2 at 2.71 and 1 at 2.74 Å) and 6 Co at 3.09 to 3.16 Å"}, "lowest_mixture_of_other_formulas": [{"formula": "HfCo", "space_group": "Pm-3m", "share_of_atoms": 0.5, "formation_energy_eV_per_atom": -0.412, "structure_is_from": "the Materials Project"}, {"formula": "TaCo", "space_group": "Pm-3m", "share_of_atoms": 0.5, "formation_energy_eV_per_atom": -0.207, "structure_is_from": "the Materials Project"}], "energy_above_that_mixture_meV_per_atom": 30}, "notes_on_the_results": {"notes": ["The crystal's relaxation moved far from the starting structure.", "The crystal's relaxation began in space group P2_1/m with 8 atoms in the primitive cell, and ended within 0.03 Å of the higher symmetry of space group Cmcm."]}, "run_times": {"relaxation_and_ground_state": ["The learned potential PET-OMat, first guess at the structure, which DFT may not use (8 atoms): 10 s on 4 vCPUs (AMD EPYC).", "r²SCAN single point, 2 runs (8 atoms): 15 s (72 k-points, spin-polarised) and 16 s (392 k-points, light settings) on 4 vCPUs (AMD EPYC).", "r²SCAN single point, 43 runs (spin-polarised): from 9 s (8 atoms, 420 k-points, light settings) to 69 s (16 atoms, 420 k-points) on 16 vCPUs (AMD EPYC), summing to 18 min.", "r²SCAN relaxation, 10 runs (spin-polarised): from 21 s (8 atoms, 288 k-points, 6 steps) to 63 s (16 atoms, 150 k-points, 10 steps) on 16 vCPUs (AMD EPYC), summing to 6.3 min.", "r²SCAN single point with band energies (8 atoms, 720 k-points, bands at 283 k-points, spin-polarised): 28 s on 16 vCPUs (AMD EPYC).", "r²SCAN single point with density of states (8 atoms, 216 k-points, 1,728-point k-mesh for the density of states, spin-polarised): 23 s on 16 vCPUs (AMD EPYC).", "r²SCAN+SOC single point with density of states (8 atoms, 216 k-points, 1,728-point k-mesh for the density of states): 45 s on 16 vCPUs (AMD EPYC).", "Together these used 6.9 vCPU-hours."]}}